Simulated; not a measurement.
{"formula": "SrLaS2F", "space_group": "P4/nmm", "property": "relaxed structure and formation energy", "method": {"name": "r²SCAN", "program": "dft", "known_error": "On compounds other than oxides and halides in our tests, it missed measured formation enthalpies by 0.06 eV per atom and volumes by 1.6% on average. Its competing phases and elements may have used any of our builds. Put on one zero, their energies agreed within 0.13 meV per atom in nine of ten, but about one magnetic run in fifty ended in another state."}, "notes": ["A learned potential took the relaxation's first steps, and DFT finished it. No distortion of lower symmetry was looked for, except any that an order of spins or orbitals brings, so the crystal may be unstable against one.", "The hull is built from a list of measured and predicted phases of these elements, in the same method. Most of those were relaxed by a learned potential and then loosely by DFT, which in a few left the potential's cell as it was.", "A label such as S1 counts that element's sites, in the structure's order.", "Our list of phases has no other structure of this formula, so none was compared."], "structure": {"origin_choice": 2, "cell": {"a": 4.125, "c": 14.277}, "sites": [["Sr", "2c", 0.25, 0.25, 0.0972], ["La", "2c", 0.25, 0.25, 0.6278], ["S", "2c", 0.25, 0.25, 0.4072], ["S", "2c", 0.25, 0.25, 0.8104], ["F", "2a", 0.75, 0.25, 0]], "relaxed_in": "r²SCAN", "before_relaxation": {"source": "a calculated one from the Alexandria database", "space_group": "P4/nmm", "origin_choice": 2, "cell": {"a": 4.131, "c": 14.389}, "sites": [["Sr", "2c", 0.25, 0.25, 0.099], ["La", "2c", 0.25, 0.25, 0.6264], ["S", "2c", 0.25, 0.25, 0.4078], ["S", "2c", 0.25, 0.25, 0.8075], ["F", "2a", 0.75, 0.25, 0]]}}, "values": {"formation_energy_eV_per_atom": -2.939, "energy_above_hull_meV_per_atom": 122, "cohesive_energy_eV_per_atom": 5.44, "band_gap_eV": 0.7, "gap_is_direct": true, "least_direct_gap_eV": 0.7, "density_g_per_cm3": 4.23, "volume_Å3_per_atom": 24.3, "magnetic_order": "none", "dimensions_of_bonding": 3, "is_polar": false, "nearest_neighbours_Å": {"Sr–F": 2.49, "La–S": 2.61}, "neighbours": {"Sr": "4 F at 2.49 Å and 4 S at 3.20 Å", "La": "6 S (1 at 2.61, 4 at 2.96 and 1 at 3.15 Å) [LaS₆ octahedron, uneven bonds, angles 80 to 100°]", "S1": "5 La (4 at 2.96 and 1 at 3.15 Å)", "S2": "1 La at 2.61 Å and 4 Sr at 3.20 Å", "F": "4 Sr at 2.49 Å"}, "lowest_mixture_of_other_formulas": [{"formula": "LaSF", "space_group": "P4/nmm", "share_of_atoms": 0.6, "formation_energy_eV_per_atom": -3.459, "structure_is_from": "the Materials Project"}, {"formula": "SrS", "space_group": "Fm-3m", "share_of_atoms": 0.4, "formation_energy_eV_per_atom": -2.464, "structure_is_from": "the Materials Project"}], "energy_above_that_mixture_meV_per_atom": 122}, "notes_on_the_results": {"notes": ["Through its 4 S and 4 F, Sr shares faces with 4 Sr, edges with 4 Sr, and corners with 4 Sr and 4 La. Through its 6 S, La shares edges with 8 La, and corners with 4 Sr and 4 La (La–S–La 161°).", "The formation energy is relative to fcc Sr (ferromagnetic in r²SCAN, unlike the real metal; the moments lower that metal by about 8 meV per Sr atom), double hcp La, orthorhombic S₈ and F₂ molecules.", "No moments survive from a start with parallel spins.", "The band gap is direct, at Z. The conduction bands are as low at Γ, to within 0.01 eV.", "At its size, the gap in r²SCAN is typically 20 to 40% too narrow, by our tests, and can be under half the real one."]}, "run_times": {"relaxation_and_ground_state": ["The learned potential PET-MAD, first guess at the structure, which DFT may not use (10 atoms): 16 s on 4 vCPUs (AMD EPYC).", "r²SCAN single point, 3 runs (10 atoms): from 10 s (36 k-points, spin-polarised) to 16 s (256 k-points) on 4 vCPUs (AMD EPYC), summing to 39 s.", "r²SCAN relaxation (10 atoms, 72 k-points, 6 steps): 17 s on 4 vCPUs (AMD EPYC).", "r²SCAN single point with band energies, 2 runs (10 atoms, 128 k-points): 12 s (bands at 13 k-points) and 22 s (bands at 79 k-points) on 4 vCPUs (AMD EPYC).", "Together these used 7.1 vCPU-minutes."]}}